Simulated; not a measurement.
{"title": "Ligand's swap with surface hydrogen, on Si(100)-(2×1), with one H on each dimer atom: AlEt₃ monomer swaps Et for the hydrogen of Si–H", "sort": "ligand's swap with surface hydrogen", "process": "Steps of this sort occur in area-selective deposition. These molecules and this surface are one of many combinations that were calculated for comparison, and need not be a working process.", "equation": "Si–H* + AlEt₃ → Si–Et* + AlHEt₂", "notation": "A star marks what is bound to the surface. Et is ethyl. AlEt₃ arrives as a monomer. Such compounds can form dimers or chains, and the energies leave out what it takes to part those.", "surface": "Si(100)-(2×1), with one H on each dimer atom", "molecules": ["AlEt₃, triethylaluminium"], "series": [{"series": "on Si(100)-(2×1), with one H on each dimer atom: MEt₃ swaps Et for the hydrogen of Si–H", "what_changes": "the central atom M", "here": "Al (monomer)"}, {"series": "on Si(100)-(2×1), with one H on each dimer atom: AlL₃ swaps L for the hydrogen of Si–H", "what_changes": "the ligand L", "here": "Et (monomer)"}], "method": {"slab": "The slab was cut from the bulk crystal, with 7 atomic layers and an H-capped back. The lowest 2 layers and their H are held. The cell has r²SCAN+rVV10's own lattice constants. This is the flat monohydride, whereas a wafer that was last cleaned in HF is rougher and richer in H. For this record DFT relaxed all but the 32 held atoms of the slab's 80 (Si₅₆H₂₄), in a periodic cell of 10.87 by 10.87 Å at 90° (1.18 nm²) that is 27.5 Å high. Any DFT that went into making the slab beforehand, as for its lattice constants, was done in our DFT code, another plane-wave PAW code.", "dft": "Plane-wave PAW DFT in VASP 6.6.1, with a cutoff of 500 eV, a 2×2 mesh of k-points shifted from Γ by 0.5 and 0.5 of a step, Gaussian smearing of 0.01 eV and a dipole correction. Each gas is one molecule in a box, at the same cutoff. The PAW datasets are VASP's Al, C_GW_new, H_GW and Si, whose projectors are applied in real space on slabs. Structures were converged on r²SCAN+rVV10's own forces, to 0.03 eV/Å unless a doubt says otherwise, by our optimiser, in which a learned potential only chooses the next point. Each energy is then a single point from a fresh start, with its total moment held at a whole number. Where a closed shell on a slab had orbitals that polarise easily, or a narrow gap, a start with opposed moments was tried too, and a triplet if that won, if the gap was narrow or, in r²SCAN+rVV10, if one atom had filled and empty levels close together. A molecule with a small gap was tried at other total moments. Other methods began from r²SCAN+rVV10's moments, and on a slab kept an open shell's total. The lowest state is given, and that search can miss a lower one. The values in HSE06-D3(BJ), rev-vdW-DF2 and RPBE are such single points on r²SCAN+rVV10's structures, and not those methods' own minima or saddles. RPBE has no dispersion term, so can put a state that dispersion binds, as it does a large adsorbed molecule, far too high. Short launches in RPBE start each run, seed its spins, and print the charges of r²SCAN+rVV10's orbitals, which they then hold still. Their energies and forces, of which VASP can warn, aren't used.", "search": "Paths were searched with the potential PET-MAD (PET-MAD-S 1.6, learned from r²SCAN without spin), with D3(BJ) added. From 2 choices of reacting atoms it relaxed 288 poses with the bonds half made, tried to climb from 35 of them to saddles, and drove the bonds from 20 other starts, and found 19 paths, repeats included. A second learned potential made 192 further searches for saddles and relaxed 200 poses of the adsorbed gas. 4 of the lowest paths were then tried in DFT. The record gives one that runs downhill from the gas if there is one, and otherwise the lowest, preferring those without side reactions. Each saddle has a negative curvature in DFT, and was followed down on both sides. A lower path, or another reaction altogether, may exist. Any barrier between the gas and the path's start wasn't searched for in DFT.", "clusters": "A value “on a cluster” is the slab's in HSE06-D3(BJ), plus the named method's less HSE06-D3(BJ)'s on C6H35AlSi11, which is cut from each structure around the reacting atoms, with H on its 16 cut bonds. A gas is its own cluster. Those runs are PySCF's, all-electron and scalar-relativistic (X2C), with density fitting and no counterpoise correction. The functionals are in x2c-TZVPPall with added diffuse functions, and the VV10 and rVV10 terms are evaluated on densities that were converged without them. Whatever the cluster leaves out, such as most of a molecule's binding by dispersion, stays the hybrid's. As a test of the cut, the change from r²SCAN+rVV10 to HSE06-D3(BJ) in the barrier differs by 0.01 eV between cluster and slab, or 1% of that value. In six other cases, ωB97M-V's values on a cluster lay a mean 0.07 eV (6%) from its values on the whole slab in our DFT code, mostly binding more, and 0.19 eV (25%) for one adsorption.", "zero_point_terms": "They are harmonic, from the vibrations of 20 atoms at and around the reacting bonds, with all the others held. Each is for r²SCAN+rVV10's own states, and needn't suit a method whose value is between others. None is given for a value whose free molecule isn't wholly among those atoms. DFT's are from central differences of 0.03 Å, which soften the turning of an X–H, so that a free H₂'s or HF's reads up to about 200i cm⁻¹. "}, "known_errors": ["This sort of step hasn't been checked against measurements. Where 17 of our saddles' energies from the gas were set against experiments, mostly for small molecules on silicon and metals, r²SCAN+rVV10 was off by 0.38 eV on average (70% of their mean size), and too low in 16. On the same structures the error was 0.30 eV (55%) in rev-vdW-DF2, 0.28 eV (51%) in RPBE. These checks, and any counts of repeated searches, are from calculations in our DFT code, another code. On our DFT code's structures for 81 cases, VASP's barriers and energies differed from that code's by a mean 0.016 eV in r²SCAN+rVV10 (1.4% of their mean size), by 0.009 eV or less in HSE06-D3(BJ) and RPBE (under 1%), and by 0.031 eV in rev-vdW-DF2 (3%). In the 38 quickest of 64 cases that were repeated whole, r²SCAN+rVV10's values differed by a median 0.013 eV (1%). But three of those searches ended with another path or site, and had values up to fourfold, or 1.5 eV, apart.", "In 97 random steps of this kind, searched with one potential, a second search with twice the tries found a path more than 0.1 eV lower, or one with no barrier, in 16, where barriers averaged 0.9 eV. Three slower ones hadn't ended, and neither search can find a mechanism that wasn't among its routes.", "In our DFT code, a finer k-mesh moved barriers and reaction energies by under 0.01 eV on average (under 1%), and by 0.17 eV at most.", "Energies are electronic ones, extrapolated to no smearing, with no zero-point, thermal or entropy terms and no spin–orbit coupling. They hold for this slab and coverage, and the slab's size wasn't varied for this case."], "reacting_bonds": {"site_and_mechanism": "at a SiH bonded to three Si", "bonds_to_form": ["Si55–C83", "Al81–H79"], "bonds_to_break": ["Si55–H79"], "bonds_free_to_break_or_stay": ["Al81–C83"]}, "outcome": "One saddle was found on the path.", "values": [{"quantity": "barrier", "definition": "The energy of the saddle less that of the path's start.", "eV": {"r²SCAN+rVV10": 0.9, "HSE06-D3(BJ)": 0.95, "rev-vdW-DF2": 0.88, "RPBE": 1.16, "ωB97M-V on a cluster": 1.06}, "agreement": "The slab's 3 methods with dispersion span 0.07 eV, or 8% of r²SCAN+rVV10's value.", "zero_point_term_to_add_eV": {"r²SCAN+rVV10": 0.04}}, {"quantity": "saddle's energy from the gas", "definition": "The energy of the saddle less that of the reactants apart. It's negative where the saddle lies below the gas's level.", "eV": {"r²SCAN+rVV10": 0.23, "HSE06-D3(BJ)": 0.13, "rev-vdW-DF2": 0.18, "RPBE": 1.53, "ωB97M-V on a cluster": 0.32}, "agreement": "The slab's 3 methods with dispersion agree on the sign, and span 0.10 eV, or 43% of r²SCAN+rVV10's value. RPBE, without dispersion, has the same sign as r²SCAN+rVV10."}, {"quantity": "reverse barrier", "definition": "The energy of the saddle less that of the path's end.", "eV": {"r²SCAN+rVV10": 0.87, "HSE06-D3(BJ)": 0.99, "rev-vdW-DF2": 0.86, "RPBE": 0.77, "ωB97M-V on a cluster": 1.1}, "agreement": "The slab's 3 methods with dispersion span 0.13 eV, or 15% of r²SCAN+rVV10's value.", "zero_point_term_to_add_eV": {"r²SCAN+rVV10": 0.0}}, {"quantity": "largest rise", "definition": "Each method's own largest rise from one state to a later one, between the reactants and the products, among the states that it calculated. In r²SCAN+rVV10 it's from the path's start to the saddle.", "eV": {"r²SCAN+rVV10": 0.9, "HSE06-D3(BJ)": 0.95, "rev-vdW-DF2": 0.88, "RPBE": 1.53, "ωB97M-V on a cluster": 1.06}, "agreement": "The slab's 3 methods with dispersion span 0.07 eV, or 8% of r²SCAN+rVV10's value.", "zero_point_term_to_add_eV": {"r²SCAN+rVV10": 0.04}}, {"quantity": "adsorption energy", "definition": "The energy of the path's start less that of the reactants apart. It's negative where the gas binds, before it reacts. Only places near the reacting sites were searched.", "eV": {"r²SCAN+rVV10": -0.67, "HSE06-D3(BJ)": -0.82, "rev-vdW-DF2": -0.7, "RPBE": 0.37, "ωB97M-V on a cluster": -0.74}, "agreement": "The slab's 3 methods with dispersion agree on the sign, and span 0.15 eV, or 22% of r²SCAN+rVV10's value. RPBE, without dispersion, has the opposite sign to r²SCAN+rVV10."}, {"quantity": "reaction energy", "definition": "The energy of the products apart less that of the reactants apart. It's negative where the step releases energy. The surface after was relaxed from this path's end, and may not be in its lowest form.", "eV": {"r²SCAN+rVV10": -0.1, "HSE06-D3(BJ)": -0.17, "rev-vdW-DF2": -0.16, "RPBE": 0.07, "ωB97M-V on a cluster": -0.14}, "agreement": "The slab's 3 methods with dispersion agree on the sign, and span 0.07 eV. RPBE, without dispersion, has the opposite sign to r²SCAN+rVV10."}, {"quantity": "reaction energy to the lowest product found", "definition": "The same equation's energy, to the lowest product of a separate search over sites and conformers, which a learned potential proposed and DFT relaxed. No path to that product was calculated. This case's series take this value. Its route or site, before it relaxed: at a SiH bonded to three Si. In it Si55 is bonded to C83, Si42, Si47 and Si54; C83 is bonded to H88, H87, C82 and Si55. It's the lower of the two in r²SCAN+rVV10, but in RPBE the product of the plain reaction energy lies lower.", "eV": {"r²SCAN+rVV10": -0.15, "HSE06-D3(BJ)": -0.21, "rev-vdW-DF2": -0.2, "RPBE": 0.13}, "agreement": "The slab's 3 methods with dispersion agree on the sign, and span 0.06 eV, or 40% of r²SCAN+rVV10's value. RPBE, without dispersion, has the opposite sign to r²SCAN+rVV10."}, {"quantity": "reaction energy before anything leaves", "definition": "The energy of the path's end less that of the reactants apart.", "eV": {"r²SCAN+rVV10": -0.64, "HSE06-D3(BJ)": -0.86, "rev-vdW-DF2": -0.68, "RPBE": 0.75, "ωB97M-V on a cluster": -0.78}, "agreement": "The slab's 3 methods with dispersion agree on the sign, and span 0.22 eV, or 34% of r²SCAN+rVV10's value. RPBE, without dispersion, has the opposite sign to r²SCAN+rVV10."}, {"quantity": "desorption energy of what leaves", "definition": "The energy of the products apart less that of the path's end. It includes the surface's relaxation afterwards, and no barrier to it was searched for.", "eV": {"r²SCAN+rVV10": 0.55, "HSE06-D3(BJ)": 0.69, "rev-vdW-DF2": 0.53, "RPBE": -0.68, "ωB97M-V on a cluster": 0.64}, "agreement": "The slab's 3 methods with dispersion agree on the sign, and span 0.16 eV, or 29% of r²SCAN+rVV10's value. RPBE, without dispersion, has the opposite sign to r²SCAN+rVV10."}], "rate_constants": {"about": "log₁₀ of rates in s⁻¹ over one saddle at one site, by harmonic transition-state theory. Each takes its method's energies, and r²SCAN+rVV10's quantum vibrations of the atoms that the zero-point terms cover, with those under 50 cm⁻¹ raised to that. The spread is that of the methods with dispersion. It isn't the whole error, since tunnelling, other paths, anharmonic motion and the other atoms' entropy are left out. None is given where a barrier is too low for the theory, or from a molecule that the method binds by under 3kT. They haven't been checked against measurements, and aren't rates of growth or etching.", "tables": [{"of": "From the path's start over the saddle. The molecule can desorb instead, so this doesn't rank gases by how readily they react.", "rates": [{"celsius": 100, "log10_per_second": {"r²SCAN+rVV10": -0.9, "HSE06-D3(BJ)": -1.7, "rev-vdW-DF2": -0.7, "RPBE": null, "ωB97M-V on a cluster": -3.2}, "spread_in_decades": 2.5}, {"celsius": 200, "log10_per_second": {"r²SCAN+rVV10": 1.7, "HSE06-D3(BJ)": 1.1, "rev-vdW-DF2": 1.8, "RPBE": null, "ωB97M-V on a cluster": -0.1}, "spread_in_decades": 1.9}, {"celsius": 300, "log10_per_second": {"r²SCAN+rVV10": 3.3, "HSE06-D3(BJ)": 2.9, "rev-vdW-DF2": 3.5, "RPBE": null, "ωB97M-V on a cluster": 1.9}, "spread_in_decades": 1.6}, {"celsius": 400, "log10_per_second": {"r²SCAN+rVV10": 4.5, "HSE06-D3(BJ)": 4.1, "rev-vdW-DF2": 4.6, "RPBE": null, "ωB97M-V on a cluster": 3.3}, "spread_in_decades": 1.3}]}, {"of": "Backwards from the path's end over the saddle. The molecule can desorb instead, so this doesn't rank gases by how readily they react.", "rates": [{"celsius": 100, "log10_per_second": {"r²SCAN+rVV10": 0.5, "HSE06-D3(BJ)": -1.1, "rev-vdW-DF2": 0.6, "RPBE": null, "ωB97M-V on a cluster": -2.7}, "spread_in_decades": 3.3}, {"celsius": 200, "log10_per_second": {"r²SCAN+rVV10": 3.0, "HSE06-D3(BJ)": 1.7, "rev-vdW-DF2": 3.1, "RPBE": null, "ωB97M-V on a cluster": 0.5}, "spread_in_decades": 2.6}, {"celsius": 300, "log10_per_second": {"r²SCAN+rVV10": 4.6, "HSE06-D3(BJ)": 3.6, "rev-vdW-DF2": 4.7, "RPBE": null, "ωB97M-V on a cluster": 2.6}, "spread_in_decades": 2.1}, {"celsius": 400, "log10_per_second": {"r²SCAN+rVV10": 5.8, "HSE06-D3(BJ)": 4.9, "rev-vdW-DF2": 5.8, "RPBE": null, "ωB97M-V on a cluster": 4.0}, "spread_in_decades": 1.8}]}]}, "notes": ["HSE06-D3(BJ)'s exact exchange is on VASP's coarser grid (PRECFOCK = Fast). "], "states": {"about": "All of these are r²SCAN+rVV10's, unless a key names another method. An atom's number is its place in the cell, and a bonded neighbour is any atom within about 1.3 times the sum of the covalent radii, which at a saddle can be a mere contact. Energies count from the surface before the step, with any arriving gas far away. An imaginary wavenumber is from DFT's curvature along a direction that the optimiser's model gave, so its size is roughly a lower limit. Stiff vibrations are the harmonic ones above 1300 cm⁻¹, of the atoms around the reacting bonds alone. A slab's gap and edges are those of the whole thin slab at its k-points, surface states and underside included, so they aren't the material's own. Those points omit Γ, so they can overstate even the slab's gap, and serve only to compare states. Where a molecule has no bound empty level, its LUMO is a state of its box. The dipole is the whole cell's, and is positive where its positive end is on top. Bader's charges are left out where their basins were doubtful, and on a slab with covalent bonds between like atoms, where their signs can mislead. Hirshfeld's are on another scale, and are usually several times smaller. ", "in_order": [{"state": "the surface before the step", "is": "a minimum", "lengths_Å": {"Si55–H79": 1.49}, "stiff_vibrations_per_cm": [2153, 2159], "bonded_neighbours_Å": {"Si55": "H79 1.49, Si47 2.35, Si42 2.36, Si54 2.41", "H79": "Si55 1.49"}, "hirshfeld_charges_e": {"Si55": 0.07, "H79": -0.07}, "gap_eV": {"r²SCAN+rVV10": 1.69, "HSE06-D3(BJ)": 2.12}, "band_edges_from_the_vacuum_eV": {"r²SCAN+rVV10": {"highest_filled": -5.25, "lowest_empty": -3.56}, "HSE06-D3(BJ)": {"highest_filled": -5.5, "lowest_empty": -3.38}}, "dipole_e_Å": 0.04}, {"state": "the arriving gas", "is": "a molecule of AlC₆H₁₅", "lengths_Å": {"Al81–C83": 1.96}, "bonded_neighbours_Å": {"Al81": "C90 1.96, C97 1.96, C83 1.96", "C83": "H87 1.10, H88 1.10, C82 1.53, Al81 1.96"}, "hirshfeld_charges_e": {"Al81": 0.56, "C83": -0.22}, "homo_lumo_gap_eV": {"r²SCAN+rVV10": 5.05, "HSE06-D3(BJ)": 5.73}}, {"state": "the path's start", "is": "a minimum", "energy_eV": -0.67, "lengths_Å": {"Si55–C83": 4.09, "Al81–H79": 1.99, "Si55–H79": 1.51, "Al81–C83": 1.97}, "bonded_neighbours_Å": {"Si55": "H79 1.51, Si42 2.35, Si47 2.35, Si54 2.40", "H79": "Si55 1.51, Al81 1.99", "Al81": "C83 1.97, C90 1.98, C97 1.98, H79 1.99", "C83": "H87 1.10, H88 1.10, C82 1.53, Al81 1.97"}, "hirshfeld_charges_e": {"Si55": 0.1, "H79": -0.07, "Al81": 0.45, "C83": -0.21}, "gap_eV": {"r²SCAN+rVV10": 1.68, "HSE06-D3(BJ)": 2.11}, "dipole_e_Å": -0.11}, {"state": "the saddle", "is": "a saddle", "energy_eV": 0.23, "lengths_Å": {"Si55–C83": 2.52, "Al81–H79": 1.7, "Si55–H79": 1.66, "Al81–C83": 2.08}, "angles_deg": {"H79–Si55–C83": 84, "Al81–C83–Si55": 71, "Si55–H79–Al81": 106, "C83–Al81–H79": 98}, "bonded_neighbours_Å": {"Si55": "H79 1.66, Si47 2.36, Si42 2.37, Si54 2.53, Al81 2.69", "H79": "Si55 1.66, Al81 1.70", "Al81": "H79 1.70, C90 1.97, C97 1.97, C83 2.08, Si55 2.69", "C83": "H87 1.09, H88 1.11, C82 1.53, Al81 2.08"}, "hirshfeld_charges_e": {"Si55": 0.13, "H79": -0.09, "Al81": 0.38, "C83": -0.15}, "gap_eV": {"r²SCAN+rVV10": 1.64, "HSE06-D3(BJ)": 2.08}, "dipole_e_Å": 0.16}, {"state": "the path's end", "is": "a minimum", "energy_eV": -0.64, "lengths_Å": {"Si55–C83": 1.9, "Al81–H79": 1.62, "Si55–H79": 2.78, "Al81–C83": 3.13}, "bonded_neighbours_Å": {"Si55": "C83 1.90, Si47 2.36, Si42 2.37, Si54 2.40", "H79": "Al81 1.62", "Al81": "H79 1.62, H76 1.90, C90 1.97, C97 1.98, Si52 2.96", "C83": "H88 1.10, H87 1.10, C82 1.53, Si55 1.90"}, "hirshfeld_charges_e": {"Si55": 0.12, "H79": -0.16, "Al81": 0.37, "C83": -0.13}, "gap_eV": {"r²SCAN+rVV10": 1.66, "HSE06-D3(BJ)": 2.1}, "dipole_e_Å": 0.1, "other_bonds_since_the_reactants": "Si52–Al81 and H76–Al81 formed"}, {"state": "the surface after the step", "is": "a minimum", "lengths_Å": {"Si55–C83": 1.9}, "bonded_neighbours_Å": {"Si55": "C83 1.90, Si47 2.36, Si42 2.37, Si54 2.41", "C83": "H88 1.10, H87 1.10, C82 1.53, Si55 1.90"}, "hirshfeld_charges_e": {"Si55": 0.12, "C83": -0.15}, "gap_eV": {"r²SCAN+rVV10": 1.68, "HSE06-D3(BJ)": 2.11}, "band_edges_from_the_vacuum_eV": {"r²SCAN+rVV10": {"highest_filled": -5.05, "lowest_empty": -3.37}, "HSE06-D3(BJ)": {"highest_filled": -5.3, "lowest_empty": -3.18}}, "dipole_e_Å": 0.17}, {"state": "the leaving gas", "is": "a molecule of AlC₄H₁₁", "lengths_Å": {"Al81–H79": 1.6}, "stiff_vibrations_per_cm": [1417, 1424, 1883, 2970, 2975, 3003, 3007], "bonded_neighbours_Å": {"H79": "Al81 1.60", "Al81": "H79 1.60, C97 1.96, C90 1.96"}, "hirshfeld_charges_e": {"H79": -0.18, "Al81": 0.54}, "homo_lumo_gap_eV": {"r²SCAN+rVV10": 4.75, "HSE06-D3(BJ)": 5.42}}]}, "structures": {"about": "Positions in Å of the reacting groups and the atoms that hold them, with the vacuum along +z. The slab is periodic in its plane, so two bonded atoms may be printed a cell apart. The minima and saddles are r²SCAN+rVV10's.", "the path's start": "Si42 6.85 9.43 13.72; Si47 9.60 12.17 13.71; Si52 4.92 14.11 14.94; Si54 10.38 8.65 14.93; Si55 8.68 10.34 14.87; H76 5.29 13.75 16.33; H79 8.36 10.68 16.31; Al81 7.46 11.53 17.86; C82 8.24 8.83 18.77; C83 8.56 10.32 18.97; H84 8.87 8.17 19.38; H85 7.20 8.60 19.03; H86 8.38 8.52 17.73; H87 9.62 10.50 18.77; H88 8.42 10.59 20.02; C89 4.65 11.74 18.49; C90 5.58 11.02 17.51; H91 4.70 12.83 18.37; H92 3.60 11.46 18.37; H93 4.91 11.53 19.53; H94 5.46 9.93 17.62; H95 5.28 11.24 16.47; C96 9.18 13.85 18.53; C97 8.03 13.41 17.61; H98 10.05 13.20 18.43; H99 9.52 14.87 18.32; H100 8.88 13.82 19.58; H101 8.32 13.55 16.55; H102 7.17 14.07 17.74", "the saddle": "Si42 6.88 9.43 13.70; Si47 9.59 12.15 13.72; Si52 4.92 14.10 14.93; Si54 10.35 8.68 14.95; Si55 8.56 10.46 15.01; H76 5.28 13.73 16.33; H79 7.36 11.52 15.46; Al81 7.51 11.72 17.14; C82 8.57 8.89 17.86; C83 8.99 10.31 17.49; H84 9.30 8.41 18.52; H85 7.60 8.90 18.37; H86 8.45 8.24 16.99; H87 10.03 10.37 17.16; H88 9.02 10.91 18.42; C89 5.94 11.20 19.52; C90 5.86 11.07 17.99; H91 6.10 12.24 19.82; H92 5.03 10.85 20.02; H93 6.77 10.62 19.94; H94 5.64 10.03 17.71; H95 5.01 11.65 17.62; C96 9.18 13.70 18.60; C97 8.20 13.55 17.43; H98 10.08 13.10 18.46; H99 9.50 14.74 18.73; H100 8.73 13.39 19.55; H101 8.66 13.92 16.51; H102 7.33 14.20 17.59", "the path's end": "Si42 6.90 9.45 13.79; Si47 9.58 12.12 13.76; Si52 4.87 14.15 14.85; Si54 10.42 8.60 14.87; Si55 8.74 10.31 15.02; H76 5.11 13.92 16.34; H79 6.73 12.20 15.33; Al81 6.40 12.62 16.86; C82 8.15 9.31 17.67; C83 8.72 10.51 16.91; H84 8.35 9.39 18.74; H85 7.07 9.24 17.53; H86 8.59 8.37 17.32; H87 9.78 10.66 17.18; H88 8.24 11.44 17.25; C89 5.46 11.26 19.34; C90 5.16 11.46 17.85; H91 5.38 12.21 19.89; H92 4.77 10.56 19.82; H93 6.47 10.89 19.51; H94 5.11 10.48 17.34; H95 4.14 11.87 17.74; C96 8.27 13.54 19.07; C97 7.65 13.90 17.71; H98 8.83 12.60 19.03; H99 8.96 14.31 19.43; H100 7.50 13.41 19.84; H101 8.46 14.10 16.99; H102 7.13 14.86 17.81"}, "run_times": ["search for the step's paths with the learned potential PET-MAD and D3(BJ) (102 atoms): 4,627 s on 16 vCPUs (AMD EPYC).", "first guesses at the step's saddles with the learned potential PET-MAD and D3(BJ) (102 atoms): 397 s on 16 vCPUs (AMD EPYC).", "searches for saddles and their ends with a learned potential, and not DFT, 3 runs (102 atoms): 37 to 235 s each on one shared H100.", "relaxations with a learned potential, and not DFT, 2 runs (86 to 102 atoms): 27 to 37 s each on one shared H100.", "checks of the proposed structures with the learned potential PET-MAD and D3(BJ), 2 runs (102 atoms): 71 to 219 s each on 8 vCPUs (AMD EPYC, Intel Xeon).", "search for the lowest product with the learned potential PET-MAD and D3(BJ) (102 atoms): 177 s on 16 vCPUs (Intel Xeon).", "single points of a molecule or a capped cluster in HSE06-D3(BJ), ωB97M-V, r²SCAN+rVV10, in a triple-zeta basis, in PySCF, 2 runs (31 to 37 atoms): 223 to 565 s each on 16 vCPUs (AMD EPYC, Intel Xeon).", "single points of a molecule or a capped cluster in HSE06-D3(BJ), ωB97M-V, r²SCAN+rVV10, in a triple-zeta basis, in PySCF, 2 runs (16 to 22 atoms): 53 to 97 s each on 8 vCPUs (AMD EPYC).", "single points of a molecule or a capped cluster in HSE06-D3(BJ), ωB97M-V, r²SCAN+rVV10, in a triple-zeta basis, in PySCF, 3 runs (53 atoms): 506 to 744 s each on 32 vCPUs (AMD EPYC)."]}